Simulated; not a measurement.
{"formula": "HgCdGeO4", "space_group": "Cmcm", "property": "relaxed structure and formation energy", "method": {"name": "r²SCAN", "program": "dft", "known_error": "On oxides and halides in our tests, it missed measured formation enthalpies by 0.07 eV per atom and volumes by 1% on average. Its competing phases and elements may have used any of our builds. Put on one zero, their energies agreed within 0.13 meV per atom in nine of ten, but about one magnetic run in fifty ended in another state."}, "notes": ["A learned potential took the relaxation's first steps, and DFT finished it. No distortion of lower symmetry was looked for, except any that an order of spins or orbitals brings, so the crystal may be unstable against one.", "The values with spin–orbit coupling rest on a further run, with no atom moved. All the others leave it out.", "The hull is built from a list of measured and predicted phases of these elements, in the same method. Most of those were relaxed by a learned potential and then loosely by DFT, which in a few left the potential's cell as it was.", "A label such as O1 counts that element's sites, in the structure's order.", "Our list of phases has no other structure of this formula, so none was compared.", "The gap of an oxide of Zn, Cd, In or tetravalent Sn in r²SCAN is often half the real one."], "structure": {"cell": {"a": 5.908, "b": 9.541, "c": 6.749}, "sites": [["Hg", "4c", 0, 0.3049, 0.25], ["Cd", "4a", 0, 0, 0], ["Ge", "4c", 0, 0.64, 0.25], ["O", "8f", 0, 0.2436, 0.548], ["O", "8g", 0.2386, 0.5288, 0.25]], "relaxed_in": "r²SCAN", "before_relaxation": {"source": "a calculated one from the Alexandria database", "space_group": "Cmcm", "cell": {"a": 5.992, "b": 9.693, "c": 6.854}, "sites": [["Hg", "4c", 0, 0.3122, 0.25], ["Cd", "4a", 0, 0, 0], ["Ge", "4c", 0, 0.643, 0.25], ["O", "8f", 0, 0.242, 0.5478], ["O", "8g", 0.2372, 0.53, 0.25]]}}, "values": {"formation_energy_eV_per_atom": -1.277, "energy_above_hull_meV_per_atom": 13, "cohesive_energy_eV_per_atom": 3.67, "band_gap_eV": 1.24, "gap_is_direct": false, "least_direct_gap_eV": 1.34, "density_g_per_cm3": 7.85, "volume_Å3_per_atom": 13.59, "magnetic_order": "none", "formation_energy_with_spin_orbit_eV_per_atom": -1.274, "band_gap_with_spin_orbit_eV": 1.25, "least_direct_gap_with_spin_orbit_eV": 1.36, "dimensions_of_bonding": 3, "is_polar": false, "nearest_neighbours_Å": {"Ge–O": 1.76, "Hg–O": 2.09, "Cd–O": 2.3}, "neighbours": {"Hg": "4 O (2 at 2.09 and 2 at 2.56 Å, the nearest two 148° apart) [HgO₄, with angles of 67, 103 and 148°; 2 more O at 3.05 Å]", "Cd": "6 O (4 at 2.30 and 2 at 2.35 Å) [CdO₆ octahedron, angles 84 to 96°]", "Ge": "4 O at 1.76 Å [GeO₄ tetrahedron, angles 102 to 112°]", "O1": "1 Ge at 1.76 Å, 1 Hg at 2.09 Å (Ge–O–Hg 125°) and 1 Cd at 2.35 Å", "O2": "1 Ge at 1.76 Å, 2 Cd at 2.30 Å and 1 Hg at 2.56 Å"}, "shortest_distances_of_other_pairs_Å": {"Hg–Ge": 3.2, "Hg–Cd": 3.36, "Cd–Cd": 3.37, "Cd–Ge": 3.65}, "lowest_mixture_of_other_formulas": [{"formula": "Cd2Ge3O8", "space_group": "C2/m", "share_of_atoms": 0.464, "formation_energy_eV_per_atom": -1.687, "structure_is_from": "Alexandria"}, {"formula": "HgO", "space_group": "Pnma", "share_of_atoms": 0.286, "formation_energy_eV_per_atom": -0.403, "structure_is_from": "the Materials Project"}, {"formula": "Cd2GeO4", "space_group": "Pnma", "share_of_atoms": 0.25, "formation_energy_eV_per_atom": -1.568, "structure_is_from": "the Materials Project"}], "energy_above_that_mixture_meV_per_atom": 13}, "notes_on_the_results": {"notes": ["Through its 4 O, Hg shares an edge with 1 Ge, and corners with 6 Cd and 2 Ge. Through its 6 O, Cd shares edges with 2 Cd, and corners with 6 Hg and 6 Ge. Through its 4 O, Ge shares an edge with 1 Hg, and corners with 2 Hg and 6 Cd.", "The formation energy is relative to solid Hg, hcp Cd, diamond Ge and O₂ molecules.", "No moments survive from a start with parallel spins.", "The band gap is indirect, from the zone-boundary point k = (0, 1, 0) to Γ. The least direct gap lies at Γ. Here k is in the reciprocal axes of the conventional cell."]}, "run_times": {"relaxation_and_ground_state": ["The learned potential PET-MAD, first guess at the structure, which DFT may not use (14 atoms): 19 s on 4 vCPUs (AMD EPYC).", "r²SCAN single point, 3 runs (14 atoms): from 4 s (36 k-points) to 12 s (192 k-points) on 4 vCPUs (AMD EPYC), summing to 25 s.", "r²SCAN relaxation (14 atoms, 48 k-points, 6 steps): 9 s on 4 vCPUs (AMD EPYC).", "r²SCAN single point with band energies, 2 runs (14 atoms, 48 k-points): 8 s (bands at 8 k-points) and 13 s (bands at 77 k-points) on 4 vCPUs.", "r²SCAN+SOC single point with band energies (14 atoms, 36 k-points, bands at 11 k-points): 7 s on 16 vCPUs (Intel Xeon).", "Together these used 6.8 vCPU-minutes."]}}